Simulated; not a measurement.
{"formula": "Li5YO4", "space_group": "P2/m", "property": "spin–orbit splittings at the band edges", "method": {"name": "r²SCAN with spin–orbit coupling", "program": "dft", "known_error": "In our tests on 11 semiconductors with no atom heavier than tellurium, r²SCAN's split-off energies were typically 5% under the measured ones (in Carrier and Wei, arXiv:cond-mat/0403409), while its gaps are usually too narrow, and its spin splittings have had only one test against measurement (Sakano et al., arXiv:1205.3005)."}, "notes": ["The bands, and so the gap, were made self-consistent with spin–orbit coupling, with no atom moved.", "The crystal has an inversion, which with time reversal keeps every level twofold, so no band's spins are split.", "The remaining notes are on the crystal's structure and ground state.", "The gap in r²SCAN is typically 20 to 30% too narrow, by our tests."], "structure": {"cell": {"a": 5.322, "b": 3.307, "c": 5.525, "beta": 91.37}, "sites": [["Li", "1a", 0, 0, 0], ["Li", "2m", 0.3945, 0, 0.6884], ["Li", "2n", 0.3572, 0.5, 0.144], ["Y", "1f", 0, 0.5, 0.5], ["O", "2m", 0.2364, 0, 0.3296], ["O", "2n", 0.2685, 0.5, 0.8181]], "relaxed_in": "r²SCAN", "starting_structure": "a calculated one from the Open Quantum Materials Database"}, "values": {"r²SCAN_gap_without_the_coupling_eV": 4.87, "r²SCAN_gap_with_the_coupling_eV": 4.87, "valence_top_at": "Γ", "conduction_bottom_at": "Γ", "valence_spin_splitting_meV": 0, "valence_spin_splitting_coefficient_α_eV_Å": 0, "conduction_spin_splitting_meV": 0, "conduction_spin_splitting_coefficient_α_eV_Å": 0}, "ground_state": {"method": "r²SCAN", "program": "dft", "energy_above_hull_meV_per_atom": 39, "magnetic_order": "none"}, "notes_on_the_results": {"notes": ["Without the coupling, neither edge is a threefold level that lies clear of the other bands, so no split-off energy is given."]}, "run_times": {"this_property": ["r²SCAN+SOC single point with band energies (10 atoms, 90 k-points, with a search for the band edges over many further k-points): 6 s on 16 vCPUs (Intel Xeon)."]}}